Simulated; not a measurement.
{"material": "A free film of α-PbO₂-type (Pbcn) SnO2 with (110) faces, 5 layers of cations thick, at its crystal's own lattice, bare", "series": ["A free film of a compound in the phase α-PbO₂-type (Pbcn) with (110) faces, 5 layers of cations thick, at its crystal's own lattice, bare. What changes is the compound.", "A free film of α-PbO₂-type (Pbcn) SnO2 with (110) faces, at its crystal's own lattice, bare. What changes is the thickness."], "method": "Plane-wave PAW DFT in VASP 6.6.1, with static nuclei and a 600 eV cutoff, on a neutral periodic film of Sn20O40 with 14 Å of vacuum and a dipole correction. It was cut from the crystal's r²SCAN+rVV10 structure (indexed on a cell of 4.724, 5.730 and 5.230 Å at 90.0°, 90.0° and 90.0°), with a face of 5.230 × 7.427 Å at 90.0°. Energies are on a 2×2 k-mesh that is shifted off Γ. Levels are on a 4×2 one with Γ, which can miss a band's edge, and so are HSE06's energies, as differences from r²SCAN+rVV10's. One-shot HSE06 is HSE06's energy and levels on r²SCAN+rVV10's orbitals, without self-consistency. There is no vibrational energy, substrate or electrode. The learned potential PET-MAD, with an electrostatic term of ours, relaxed 393 arrangements of a face on 2 cuts of the crystal, with the inside held, and then 15 whole films. With its steps, r²SCAN+rVV10 relaxed 1 structure. No larger cell was searched, and no other phase unless the film fell into it. Every atom was free, with no symmetry. The other functionals' values are single points on that structure and on its crystal's. By our own marks, a film keeps its phase if at most a twentieth of its middle layers' bonds break, as few are new, and as vectors they lie within 0.35 Å of the crystal's on average. A bond that moves by over 1.2 Å counts as broken.", "known_errors": ["r²SCAN+rVV10's bare surface energies, as means over Wulff shapes, against 17 measured on oxides, nearly all by calorimetry on powders: 28% off on average (our mark is 25%), and 7 are too large in size; the changes between them are 79% off (mark 50%), and 37 of 49 go the right way. This missed our marks. The measurements disagree too: monoclinic ZrO2 has 3.45 J/m² by its heat of solution (Radha et al., 2009), and 1.93 by that of adsorbing water (Drazin and Castro, 2015).", "r²SCAN+rVV10's shifts of the outer atoms, against 18 from diffraction on TiO2, Al2O3, MgO and ZnO: 64% off on average (our mark is 40%), and 12 are too large in size; 16 of 18 have the right sign. This missed our marks.", "The crystals' ionisation energies in HSE06, one-shot or self-consistent, against 9 from photoemission on oxides and GaN: 7% off on average (our mark is 10%), and 3 are too large in size; the changes between them are 71% off (mark 50%), and 24 of 27 go the right way. This missed our marks.", "A search with twice the effort, from another seed, found a lower form, by over 0.02 J/m², in 0 of 40 bare films that keep their phase. The largest gain was 0.00 J/m², or 0% of their mean surface energy.", "The records give the forms so found, but a film with no such start may have missed as much.", "In PBEsol, Quantum ESPRESSO's energies for each area differ from VASP's by 1.1% on average, in 82 of our bare films.", "On average over the 16 of our bare SnO2 films that had both, one-shot HSE06 differs from self-consistent HSE06 by 1.1% in the energy for each area, +0.05 eV (+0.6%) in the ionisation energy and +0.01 eV (+0.5%) in the gap."], "thickness_at_the_crystal's_density_nm": 1.82, "r²SCAN+rVV10_phase": "Of the 36 bonds that its middle has as cut, it has broken 0, and it has made 0 new. As vectors they lie 0.02 Å from the crystal's. The coordination there is 6.0. So it keeps its phase.", "energies": {"about": "The film's energy over that of its crystal, for the area of its two faces, so it's their mean.", "surface_energy_J_per_m2": {"r²SCAN+rVV10": 1.717, "r²SCAN": 1.507, "PBEsol": 1.35, "LDA": 1.532, "one-shot HSE06": 1.404, "spread_as_percent_of_the_main_value": 21}, "the_compound's_usual_phase": "rutile (P4₂/mnm)", "the_film's_energy_over_that_phase's_crystal_meV_per_cation": {"r²SCAN+rVV10": 457.5, "r²SCAN": 415.6, "PBEsol": 369.6, "LDA": 408.2, "one-shot HSE06": 399.8}, "its_own_crystal's_part_of_that_meV_per_cation": {"r²SCAN+rVV10": 41.3, "r²SCAN": 50.4, "PBEsol": 42.4, "LDA": 36.8, "one-shot HSE06": 59.5}}, "r²SCAN+rVV10_stress": {"about": "The film's stress beyond its crystal's, as the mean of its two faces. It's positive where a face would shrink, and x is along the cell's first axis.", "surface_stress_N_per_m": {"xx": -1.67, "yy": -0.95, "xy": 0.0}}, "levels_eV": {"the_top's_vacuum_over_the_bottom's": {"r²SCAN+rVV10": 0.0, "r²SCAN": 0.0, "PBEsol": 0.0, "LDA": 0.0}, "about_the_edges": "Against the vacuum beside each face. The film's own edges are its last filled and first empty levels, wherever in the film they lie. The crystal's edges are those of the bulk, placed by the mean potential at the middle layers' cations, so they leave out surface states and confinement.", "the_film's_own_edges": {"r²SCAN+rVV10": {"top": {"ionisation_energy": 7.44, "electron_affinity": 5.74}, "bottom": {"ionisation_energy": 7.44, "electron_affinity": 5.74}, "gap": 1.7}, "one-shot HSE06": {"top": {"ionisation_energy": 8.31, "electron_affinity": 5.54}, "bottom": {"ionisation_energy": 8.31, "electron_affinity": 5.54}, "gap": 2.77}}, "the_crystal's_edges": {"r²SCAN+rVV10": {"top": {"ionisation_energy": 7.92, "electron_affinity": 5.82}, "bottom": {"ionisation_energy": 7.92, "electron_affinity": 5.82}, "gap": 2.1}, "one-shot HSE06": {"top": {"ionisation_energy": 8.78, "electron_affinity": 5.6}, "bottom": {"ionisation_energy": 8.77, "electron_affinity": 5.6}, "gap": 3.17}}}, "r²SCAN+rVV10_structure": {"about": "Coordinations are Hoppe's effective ones, with their weighted bond lengths. An anion's charge is Bader's, with its hydrogens'. A face's anions are those down to 1.2 Å under its outer layer of cations.", "space_group_within_0.05_A": "P2_1/c", "its_cut_leaves_two_like_faces": true, "the_crystal": {"coordination": 6.0, "bond_A": 2.063, "bader_charge_e": 2.6, "anions": ["8 O on 3 cations at 2.07 Å, -1.30 e"]}, "layers_of_cations_from_the_top": {"coordination": [5.4, 5.9, 6.0, 5.9, 5.4], "bond_A": [2.047, 2.06, 2.063, 2.06, 2.047], "bader_charge_e": [2.52, 2.6, 2.6, 2.6, 2.52]}, "spacings_between_them_A": [3.627, 3.635, 3.634, 3.627], "their_changes_from_the_crystal's_percent": [-0.5, -0.3, -0.3, -0.5], "each_face's_anions_and_any_foreign_ones_inside": {"top": ["2 O on 2 cations at 2.00 Å, -1.19 e", "4 O on 3 cations at 2.06 Å, -1.27 e"], "bottom": ["2 O on 2 cations at 2.00 Å, -1.19 e", "4 O on 3 cations at 2.06 Å, -1.27 e"]}, "cell_A": [[5.23, 0.0, 0.0], [0.0, 7.427, 0.0], [0.0, 0.0, 31.0]], "fractional_positions": {"O": "0.5599 0.1618 0.7745; 0.9429 0.6618 0.7745; 0.0764 0.2861 0.7524; 0.4264 0.7861 0.7524; 0.5740 0.4759 0.7222; 0.9289 0.9759 0.7222; 0.4279 0.1020 0.6923; 0.0749 0.6019 0.6923; 0.9183 0.2584 0.6588; 0.5846 0.7584 0.6588; 0.0816 0.8912 0.6319; 0.4213 0.3912 0.6319; 0.9238 0.5769 0.6022; 0.5791 0.0769 0.6022; 0.4255 0.7068 0.5776; 0.0775 0.2068 0.5775; 0.5795 0.3613 0.5400; 0.9236 0.8612 0.5400; 0.0810 0.4893 0.5143; 0.4221 0.9893 0.5143; 0.9221 0.1757 0.4857; 0.5810 0.6757 0.4857; 0.4236 0.3038 0.4600; 0.0795 0.8038 0.4600; 0.9256 0.4582 0.4224; 0.5776 0.9582 0.4224; 0.0792 0.0881 0.3977; 0.4239 0.5881 0.3977; 0.5818 0.2738 0.3681; 0.9214 0.7738 0.3681; 0.0847 0.4068 0.3412; 0.4184 0.9068 0.3412; 0.5750 0.5632 0.3077; 0.9281 0.0632 0.3077; 0.4290 0.1893 0.2778; 0.0741 0.6893 0.2778; 0.9265 0.3790 0.2476; 0.5766 0.8790 0.2476; 0.0601 0.0033 0.2255; 0.4431 0.5034 0.2255", "Sn": "0.2360 0.5357 0.7497; 0.2668 0.0357 0.7497; 0.7466 0.2293 0.7187; 0.7562 0.7293 0.7187; 0.2550 0.6371 0.6356; 0.2479 0.1371 0.6356; 0.7505 0.3329 0.5988; 0.7525 0.8329 0.5988; 0.2522 0.2342 0.5191; 0.2509 0.7342 0.5191; 0.7509 0.4308 0.4809; 0.7522 0.9308 0.4809; 0.2505 0.8322 0.4012; 0.2526 0.3322 0.4011; 0.7551 0.5280 0.3644; 0.7481 0.0280 0.3644; 0.2564 0.4359 0.2813; 0.2467 0.9359 0.2813; 0.7362 0.6295 0.2503; 0.7669 0.1295 0.2503"}}, "run_times": ["a crystal's r²SCAN+rVV10 relaxation in VASP, with steps from PET-MAD, 2 runs (6 to 12 atoms): 398 to 861 s each on 16 vCPUs (AMD EPYC).", "a search of the faces with the learned potential PET-MAD, 3 runs (60 atoms): 135 to 191 s each on 16 vCPUs (AMD EPYC, Intel Xeon).", "a film's r²SCAN+rVV10 relaxation in VASP, with steps from PET-MAD (60 atoms): 1,443 s on 32 vCPUs (Intel Xeon).", "relaxations with the learned potential PET-MAD (60 atoms): 19 s on 8 vCPUs (AMD EPYC).", "a film's single points in VASP, in r²SCAN+rVV10, r²SCAN, PBEsol and the LDA, with Bader's charges by critic2 (60 atoms): 2,103 s on 32 vCPUs (AMD EPYC).", "a film's one-shot HSE06 single point in VASP, after one in r²SCAN+rVV10 (60 atoms): 2,790 s on 32 vCPUs (AMD EPYC).", "a crystal's single points in VASP, in r²SCAN+rVV10, r²SCAN, PBEsol and the LDA, with Bader's charges by critic2 (12 atoms): 694 s on 8 vCPUs (AMD EPYC).", "a crystal's one-shot HSE06 single point in VASP, after one in r²SCAN+rVV10, 3 runs (6 to 12 atoms): 343 to 793 s each on 16 vCPUs (AMD EPYC).", "a crystal's single points in VASP, in r²SCAN+rVV10, r²SCAN, PBEsol and the LDA, with Bader's charges by critic2, 2 runs (6 to 12 atoms): 265 to 864 s each on 16 vCPUs (Intel Xeon)."]}